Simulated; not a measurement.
{"material": "amorphous C₇₈Si₁₂N₁₀ at 2.851 g/cm³", "family": "covalent amorphous films", "design": {"base": "C", "second": "Si", "second_percent": 12, "third": "N", "third_percent": 10, "fourth": null, "fourth_percent": 0, "packing": 88}, "nominal_atomic_percent": {"C": 78.0, "N": 10.0, "Si": 12.0}, "method": "One cell of this glass, which learned potentials quenched from the melt and DFT then relaxed. One cell's values scatter about the glass's. Springs hindered gas molecules from forming while it was hot, and where there is Si they also hinder any O from bonding to C or H. The density is an input. So fast a quench leaves far more dangling bonds than a real film has, and the composition may really crystallise or unmix. VASP then calculated the cells in r²SCAN+rVV10 at one k-point, without spin. A learned potential proposes how the ions follow a strain or a field, and directions in which it slides are pinned. That can leave one cell's modulus a fifth too high. The moduli are Voigt's averages, an upper bound. Neighbours are counted within 0.4 Å of the sum of their covalent radii but not across four-membered rings, and their means are over the atoms other than hydrogen. The mean bond length averages each kind of bond's median, and leaves out bonds to hydrogen. The formation energy is from the elements' crystals and molecules, with no correction. The electrons' responses are plain r²SCAN's. The spectrum is of independent electrons on a finer mesh, with the empty bands raised by HSE06's shift. The index is at 633 nm, from ε∞ in a finite field, with that spectrum's dispersion.", "check_against_measurements": {"summary": "Against measurements on deposited films, at their measured densities, this method's mean error, and its root-mean-square error in a change, were: Young's modulus 15% high and 31% (9 cases, and 4 with no value); index 31% high and 76% (10 cases, and 7 with no value); dielectric constant κ 4% low and 23% (13 cases, and 1 with no value). Over amorphous materials of all sorts, they were 1% high and 2% for 50 bond lengths, and 1% high and 13% for 53 coordination numbers. The index did no better than predicting no change. No formation energy or thermal conductivity was compared.", "properties": {"Young's modulus": {"bar": "missed, with an error in a change of 31%, against a bar of 22% and 143% for predicting no change", "least_change_taken_as_resolved": "37%"}, "dielectric constant κ": {"bar": "missed, with an error in a change of 23%, against a bar of 15% and 40% for predicting no change", "least_change_taken_as_resolved": "27%"}, "mean bond length": {"bar": "missed, with an error in a change of 2.7% among films, against a bar of 2% and 22% for predicting no change", "least_change_taken_as_resolved": "4%"}, "mean coordination number": {"bar": "missed, with an error in a change of 13% (15% among films), against a bar of 10% and 69% for predicting no change", "least_change_taken_as_resolved": "17%"}}, "failed": {"refractive index": "an error in a change of 76%, against a bar of 3.5% and 18% for predicting no change"}}, "caution": "Some of these results are doubtful; see the notes after them.", "atoms_in_the_cell": {"C": 78, "N": 10, "Si": 12}, "density_g_per_cm3": 2.851, "youngs_modulus_gpa": 372.643, "mean_coordination": 3.42, "mean_bond_length_angstrom": 1.572, "formation_energy_ev_per_atom": 0.376, "pressure_gpa": 5.658, "bulk_modulus_gpa": 238.86, "shear_modulus_gpa": 150.261, "hse06_gap_between_levels_at_gamma_ev": 0.489, "failures": ["It gave no response to a field. Its gap in r²SCAN is under 0.25 eV, which is too narrow for a finite field."], "structure_from_the_learned_potential": {"cubic_cell_side_angstrom": 9.373, "positions_angstrom": {"C": [[5.079, 3.631, 3.731], [5.119, 5.508, 6.94], [6.152, 6.342, 6.626], [6.695, 5.827, 2.973], [9.282, 4.064, 6.437], [7.763, 2.33, 3.621], [0.169, 5.93, 8.111], [4.325, 7.306, 2.639], [1.032, 4.22, 2.001], [1.239, 7.159, 2.659], [0.868, 9.243, 0.745], [5.649, 3.681, 2.455], [6.312, 5.61, 4.317], [1.052, 0.17, 2.182], [3.015, 6.528, 4.447], [8.006, 7.069, 5.801], [8.166, 2.355, 1.216], [1.787, 6.068, 3.543], [0.583, 4.902, 9.125], [7.424, 1.076, 3.109], [0.847, 7.797, 0.282], [5.022, 3.086, 1.295], [7.318, 6.962, 0.88], [2.412, 3.959, 6.002], [5.557, 4.487, 4.728], [5.306, 7.795, 4.941], [3.877, 2.973, 7.815], [0.201, 2.323, 0.516], [9.37, 6.417, 5.566], [2.078, 5.422, 6.513], [1.32, 1.54, 2.553], [7.492, 8.239, 0.339], [0.834, 1.643, 6.181], [1.431, 3.023, 8.009], [3.763, 3.55, 6.57], [5.778, 2.859, 0.132], [0.497, 5.784, 4.325], [7.113, 7.002, 2.283], [8.642, 3.862, 5.162], [0.932, 5.333, 0.972], [6.167, 3.224, 7.082], [4.181, 7.152, 4.041], [7.428, 5.779, 0.168], [8.355, 3.019, 2.554], [0.519, 5.483, 6.698], [0.292, 3.423, 8.82], [2.159, 4.685, 2.905], [9.206, 4.597, 4.083], [3.352, 4.556, 2.068], [2.568, 6.565, 5.758], [1.018, 6.778, 1.308], [0.485, 0.92, 9.298], [0.577, 8.294, 7.151], [0.968, 0.993, 4.947], [0.001, 7.919, 5.73], [6.533, 4.717, 2.119], [7.627, 1.045, 1.735], [7.385, 6.87, 7.235], [7.117, 9.195, 3.649], [1.349, 2.67, 1.434], [2.613, 2.753, 0.649], [7.924, 2.69, 4.939], [9.22, 4.006, 2.817], [5.262, 2.883, 8.211], [7.102, 4.633, 0.83], [3.662, 3.351, 1.368], [7.213, 3.256, 0.25], [0.584, 7.369, 8.341], [6.496, 6.729, 5.245], [1.459, 1.859, 3.892], [2.655, 2.771, 8.617], [1.191, 3.093, 6.568], [7.466, 9.086, 1.409], [1.003, 8.512, 3.197], [0.77, 8.872, 4.656], [5.128, 4.197, 6.181], [7.974, 5.763, 8.171], [5.835, 9.127, 4.339]], "N": [[5.486, 8.955, 7.975], [7.788, 0.671, 7.284], [3.391, 7.888, 7.525], [7.229, 8.343, 2.578], [4.831, 0.416, 3.424], [5.724, 0.768, 5.47], [3.991, 2.796, 4.046], [3.337, 0.251, 5.819], [4.189, 6.588, 9.332], [3.79, 0.117, 0.691]], "Si": [[4.167, 1.256, 4.714], [4.252, 8.953, 2.129], [6.954, 1.754, 6.224], [7.941, 3.831, 7.875], [3.575, 6.135, 7.73], [0.13, 0.659, 7.524], [4.707, 8.784, 6.48], [7.122, 8.627, 8.014], [4.056, 6.061, 1.505], [4.218, 8.344, 8.967], [2.246, 8.344, 6.277], [2.402, 3.421, 4.24]]}}, "structure_relaxed_by_dft": {"cubic_cell_side_angstrom": 9.373, "positions_angstrom": {"C": [[5.078, 3.6, 3.743], [5.088, 5.53, 6.933], [6.141, 6.344, 6.635], [6.711, 5.805, 2.963], [9.293, 4.084, 6.427], [7.733, 2.354, 3.631], [0.149, 5.939, 8.097], [4.367, 7.305, 2.636], [1.043, 4.207, 1.99], [1.248, 7.161, 2.654], [0.872, 9.238, 0.745], [5.622, 3.671, 2.449], [6.333, 5.574, 4.308], [1.041, 0.162, 2.183], [3.047, 6.531, 4.429], [8.001, 7.071, 5.804], [8.134, 2.369, 1.216], [1.799, 6.069, 3.552], [0.589, 4.909, 9.1], [7.454, 1.078, 3.149], [0.855, 7.803, 0.282], [5.014, 3.033, 1.292], [7.321, 6.966, 0.88], [2.406, 3.971, 6.019], [5.556, 4.464, 4.729], [5.348, 7.771, 4.956], [3.859, 2.962, 7.807], [0.191, 2.325, 0.526], [0.006, 6.433, 5.571], [2.073, 5.422, 6.474], [1.321, 1.546, 2.558], [7.48, 8.249, 0.355], [0.848, 1.657, 6.195], [1.416, 3.039, 8.017], [3.753, 3.555, 6.558], [5.762, 2.821, 0.118], [0.518, 5.783, 4.34], [7.173, 6.988, 2.3], [8.629, 3.889, 5.155], [0.968, 5.326, 0.947], [6.127, 3.241, 7.055], [4.204, 7.156, 4.044], [7.407, 5.781, 0.152], [8.309, 3.06, 2.538], [0.519, 5.495, 6.686], [0.261, 3.405, 8.816], [2.16, 4.693, 2.9], [9.199, 4.611, 4.07], [3.363, 4.536, 2.077], [2.554, 6.553, 5.737], [1.039, 6.777, 1.307], [0.494, 0.931, 9.307], [0.562, 8.303, 7.158], [0.958, 1.002, 4.96], [9.37, 7.923, 5.737], [6.506, 4.708, 2.098], [7.631, 1.047, 1.761], [7.377, 6.919, 7.241], [7.194, 9.179, 3.716], [1.333, 2.686, 1.453], [2.606, 2.762, 0.642], [7.903, 2.722, 4.958], [9.199, 4.035, 2.793], [5.243, 2.876, 8.206], [7.061, 4.628, 0.798], [3.657, 3.328, 1.375], [7.196, 3.237, 0.235], [0.571, 7.38, 8.34], [6.53, 6.679, 5.245], [1.451, 1.857, 3.894], [2.653, 2.761, 8.617], [1.175, 3.117, 6.563], [7.462, 9.087, 1.436], [1.009, 8.512, 3.194], [0.813, 8.867, 4.685], [5.125, 4.189, 6.173], [7.951, 5.774, 8.149], [5.885, 9.11, 4.358]], "N": [[5.468, 8.955, 7.98], [7.776, 0.716, 7.316], [3.359, 7.894, 7.514], [7.278, 8.325, 2.614], [4.872, 0.388, 3.428], [5.742, 0.751, 5.484], [3.974, 2.777, 4.056], [3.345, 0.264, 5.814], [4.164, 6.61, 9.357], [3.761, 0.127, 0.7]], "Si": [[4.201, 1.243, 4.706], [4.316, 8.951, 2.107], [6.949, 1.77, 6.232], [7.927, 3.823, 7.879], [3.596, 6.137, 7.78], [0.115, 0.674, 7.537], [4.71, 8.792, 6.474], [7.117, 8.658, 8.041], [4.144, 6.04, 1.53], [4.187, 8.364, 8.961], [2.222, 8.367, 6.238], [2.387, 3.421, 4.251]]}}, "notes_on_the_results": {"known_limit": "A later test found that the cells of amorphous C₇₈Si₁₂N₁₀ at 2.851 g/cm³ (a packing of 88) have partly unmixed. On average, C is 95% of the atoms in a cell's richer half and 59% in the other, where a random mix would give about 85% and 71%. The means over the cells may therefore depend on their size, and needn't be a uniform film's. "}, "run_times": ["melt and quenches on learned NEPs in LAMMPS, and an anneal on PET-MAD-S 1.6, 6 runs (100 atoms): 4,697 to 6,124 s each on 4 vCPUs (AMD EPYC, Intel Xeon).", "r²SCAN+rVV10 relaxation in VASP, 6 runs (100 atoms): 259 to 1,352 s each on 16 vCPUs (AMD EPYC, Intel Xeon).", "r²SCAN response to a field in VASP, with no result, 2 runs: 35 to 40 s each on 16 vCPUs (AMD EPYC, Intel Xeon).", "r²SCAN+rVV10 elastic constants in VASP, 5 runs (100 atoms): 455 to 876 s each on 16 vCPUs (AMD EPYC, Intel Xeon).", "HSE06 levels in VASP, 4 runs (100 atoms): 43 to 57 s each on 16 vCPUs (AMD EPYC, Intel Xeon).", "r²SCAN optical spectrum in VASP, 4 runs (100 atoms): 197 to 419 s each on 16 vCPUs (AMD EPYC).", "r²SCAN response to a field in VASP, 2 runs (100 atoms): 794 to 2,235 s each on 16 vCPUs (AMD EPYC).", "r²SCAN+rVV10 force constants in VASP (100 atoms): 532 s on 16 vCPUs (AMD EPYC).", "r²SCAN+rVV10 force constants in VASP, with no result: 384 s on 16 vCPUs (AMD EPYC).", "r²SCAN+rVV10 elastic constants in VASP, with no result: 361 s on 16 vCPUs (AMD EPYC)."]}